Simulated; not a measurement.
{"formula": "Sr2CuIrO6", "space_group": "I4/m", "property": "orbital make-up of the electronic states", "method": {"name": "r²SCAN+U (U = 3 eV on Cu), with Löwdin's projections of the states", "program": "our DFT code", "known_error": "In our tests on eleven compounds of Cr to Ni, VASP's U, which acts on other orbitals than our DFT code's, gave the d states 1 to 9 points more of the valence edge, in one made the lowest empty state another band's, and moved the d states' centre up by up to 0.4 eV and the anion's p down by up to 0.6 in the five where those were compared, while another choice of orbitals often changes a share by 10 to 60% of itself."}, "notes": ["Our DFT code projects the states on free atoms' orbitals, made orthogonal by Löwdin's method, and our own script averages over energy, so counts and shares are approximate.", "A shell's centre is the mean energy of the middle 80% of its filled states, over all its element's atoms, and its marks are the means around their 10% and 90% points. Its count includes its share of the bonds, so a formally empty shell has one too.", "What a shell has below the lowest energy that is counted, as in the 2s bands of N, O and F, is left out, so its count can be short.", "Energies are from the valence-band top, and states are counted down to −12 eV. A shell may have gaps between its marks, so its centre is a mean and needn't be a level. Weight in a distant band can pull a mark far out, and the centre too.", "The U lowers the filled states of the shell that it acts on and raises the empty ones, so these figures depend on its size.", "The shares of the highest filled and the lowest empty state are means over any states that are degenerate with them. Those within 0.3 eV can differ, since a flatter band nearby can outweigh that state.", "The rest of the states lies in shells that aren't named, such as most elements' outer s, or in no orbital, as between the atoms. Most metals' empty p shells aren't projected on, so their neighbours' counts and shares take in part of that weight.", "The empty d shell of Sr is projected on for the shares, and not for the counts.", "The d shell of Sr is wide enough to take in part of the neighbours' states, so its weight in the filled states can be too high.", "These states are calculated without spin–orbit coupling, which would split Ir 5d.", "The remaining notes are on the crystal's structure and ground state.", "The magnetic orders were compared without spin–orbit coupling, which is strong on Ir, and can change which is lowest.", "r²SCAN+U can choose the wrong magnetic order, or give one to a crystal that really has none.", "Where Cu is beyond divalent, the gap and the moments can be false: r²SCAN with a U gave both to LaCuO₃, whose films are paramagnetic metals (Wang et al., arXiv:2504.07369, 2025)."], "caution": "The crystal's structure or ground state is in some doubt; see the notes after the results.", "values": {"filled_shells": {"Cu 3d": {"electrons_per_atom": 9.2, "centre_eV": -3.91, "lower_mark_eV": -5.9, "upper_mark_eV": -1.6}, "Ir 5d": {"electrons_per_atom": 6.0, "centre_eV": -5.15, "lower_mark_eV": -7.0, "upper_mark_eV": -0.5}, "O 2p": {"electrons_per_atom": 5.1, "centre_eV": -2.94, "lower_mark_eV": -6.3, "upper_mark_eV": -0.9}}, "shares_within_0.3_eV_of_the_valence_band_top_percent": {"O 2p": 60, "Ir 5d": 32, "Sr 4d": 2, "Cu 3d": 2, "the rest": 3}, "shares_within_0.3_eV_of_the_conduction_band_bottom_percent": {"Ir 5d": 47, "O 2p": 42, "Cu 3d": 4, "Sr 4d": 4, "the rest": 4}, "shares_of_the_highest_filled_state_percent": {"O 2p": 64, "Ir 5d": 30, "Cu 3d": 2, "Sr 4d": 1, "the rest": 3}, "shares_of_the_lowest_empty_state_percent": {"Ir 5d": 44, "O 2p": 39, "Cu 3d": 10, "Sr 4d": 4, "the rest": 3}}, "structure": {"cell": {"a": 5.373, "c": 8.52}, "sites": [["Sr", "4d", 0, 0.5, 0.25], ["Cu", "2a", 0, 0, 0], ["Ir", "2b", 0, 0, 0.5], ["O", "4e", 0, 0, 0.2731], ["O", "8h", 0.1978, 0.3065, 0]], "relaxed_in": "r²SCAN+U (U = 3 eV on Cu)", "starting_structure": "a calculated one, made by putting other elements into a structure from the Materials Project or the Crystallography Open Database and relaxing it with the learned potential PET-OMat"}, "ground_state": {"method": "r²SCAN+U", "program": "our DFT code", "energy_above_hull_meV_per_atom": 0, "magnetic_order": "antiferromagnetic"}, "notes_on_the_results": {"notes": ["The remaining notes are on the crystal's structure and ground state.", "In its magnetic order, a distortion shifts atoms by up to 0.03 Å, which is averaged out in the structure that is given.", "The electrons with a U may settle in several states, and this is the lowest that a search found in this cell.", "The crystal has moments on Ir, which has no U, and in our tests on such compounds the gap in r²SCAN+U was typically a third of HSE06's."]}, "run_times": {"this_property": ["Our DFT code, r²SCAN+U single point with density of states, 2 runs (20 atoms, 168 k-points, 792-point k-mesh for the density of states, spin-polarised): 8.6 to 14 min each on 16 vCPUs (AMD EPYC).", "Of these, the runs added for the analysis of the shells (methods run: r²SCAN+U) used 2.3 vCPU-hours.", "Of these, the runs added for the analysis of the band edges (methods run: r²SCAN+U) used 3.6 vCPU-hours.", "A calculation may also rest on runs that weren't added for it."]}}